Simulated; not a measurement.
{"subject": "A step of wet etching: the Al–N bond of AlF₂(H₂O)–NHAl(OH)₂(H₂O), attacked in water by H₃PO₄, with 3 further water molecules", "context": "The cluster is a free molecule that stands for one site of AlN, with no lattice to hold it. A metal starts with at most four neighbours here, fewer than it has in many solids, and so may react far more easily than its film. Its levels include its uptake of water, which is taken to be fast, so they aren't like for like with a nonmetal's. It can take up only the case's own few waters, which it shares with any second metal, so it may still have too few. The etchant is met in hot phosphoric acid. Clusters and etchants are crossed systematically, so this needn't be a workable etch, and one step's rate isn't a film's etch rate.", "cluster_smiles": "[OH][Al]([OH])(<-[OH2])[NH:2][Al:1](<-[OH2])([F])[F]", "etchant_smiles": "[OH:3]P(O)(O)=O", "numbered_atoms": "1 is the centre, 2 leaves it, and 3 or an atom like it attacks. Protons on N, O, S and halogens are free to move, so the names are of the starting forms.", "total_charge": 0, "method": {"search": "A learned potential (OrbMol-v2), with a correction for the solvent that we fitted to DFT, searched at random for the complexes, intermediates and saddles, with protons passing directly or by way of the other molecules. It kept only paths on which the named etchant breaks the named bond, though a water may bind the centre too, and which leave the cluster's other bonds whole. So an attack by another of the molecules, on another bond or on a capping group may be faster. It also left out structures with a further bridge to a metal, which can be much lower. Most of that search ran on a quicker network that we taught to copy the potential, which then refined the lowest. A second search tried more of the waters on each metal, and other ways of sharing them and their protons, at the minima and saddles of the likelier paths, and a third did so again at those that then seemed to decide the barrier. DFT converged those that seemed clearly lower, and ωB97M-V chose among them. B3LYP-D4 binds each of a metal's ligands about 10 kJ/mol more weakly than ωB97M-V. That, and its liking for H₃O⁺, were then allowed for in choosing those forms, the paths and the side wells. All structures are closed shells, so no path by way of radicals, or of the solid's own electrons and holes, was searched.", "structures_and_vibrations": "B3LYP-D4 in PySCF, in a C-PCM continuum of water with SMD's radii (but at least 2 Å for metals), then converged the lowest candidates, followed each saddle downhill to both its ends by relaxations in short steps, and gave the vibrations, by differences of its forces. Its basis is def2-SVP on H to F, and def2-TZVP on heavier atoms without the main groups' f functions, with diffuse functions on N, chalcogens and halogens. Every structure, vibration and energy here is from DFT or beyond. ", "energies": "Final energies are single points by PySCF, in the def2-TZVPD basis with density fitting, in SMD's continuum of water at 25 °C, with SMD18's radii for Br and I and at least 2 Å for each metal. Elements past Kr have def2's scalar-relativistic core potentials, and there is no other relativity, no spin–orbit coupling and no counterpoise correction. The second continuum is C-PCM, with 1.2 times the van der Waals radii (1.32 Å for H, and at least 2.4 Å for metals) and no surface tensions. The values in a vacuum are on the same structures. There most ions with two or more negative charges don't bind their last electrons, which only the basis holds in. CCSD(T) is a composite estimate of its basis limit in a vacuum, with ωB97M-V's solvation energy added: Hartree–Fock in quadruple zeta, MP2's correlation extrapolated from triple and quadruple zeta (both by PySCF), and Psi4's DLPNO-CCSD(T) less its local MP2 in triple zeta, with its normal cut-offs, but for a tight one on pairs and looser ones on triples. The bases are jun-cc-pV(n+d)Z for H, B to F and Al to Cl, cc-pwCVnZ for the d block, and aug-cc-pwCVnZ less its highest diffuse shell for the heavier p block, with core potentials from Cu on. The d block's outer cores and the heavier p block's d shells are correlated, and other cores are frozen. On 14 small reactions of ours, the local approximation was 0.014 eV (0.6% of their mean size) from canonical CCSD(T) on average, and at most 0.04 eV (3%), and bound every complex a little too weakly.", "charges_and_bond_orders": "Charges, Wiberg's bond orders (both in intrinsic atomic orbitals) and frontier levels are ωB97M-V's in SMD. Atoms are numbered by their lines in that point's own structure, and angles are in degrees.", "free_energies": "A free energy adds to each method's energy the zero-point and thermal terms of a rigid rotor and harmonic oscillator, with Grimme's free-rotor entropy for soft modes, at 1 mol/L. Each state is the lowest arrangement that was found for it, with no symmetry number or entropy of conformers, so values are for one bond. Changes of conformer and of hydrogen bonds, the moves of protons away from an intermediate's centre or within the reactants' and products' complexes, and a metal's uptake of water are all taken to be fast.", "barriers_and_rates": "The barrier is the largest rise in free energy along the path, from the separate reactants, their complex, or any intermediate that is reached before that rise's top. B3LYP-D4, with estimated thermal terms, judges which minima off the path are so reached. But where such a minimum seemed deep enough to raise the barrier, and its way in lay within about 30 kJ/mol of that top, ωB97M-V at 25 °C settles it for all methods. Every method's barrier is along the path that is lowest by ωB97M-V, which needn't be its own lowest. Rates are Eyring's, with no tunnelling or recrossing. The continuum is that of pure water at 25 °C at every temperature, which is a rough stand-in for a hot or concentrated bath, and its own entropy is counted in the energy. Bringing molecules together costs a gas's entropy here, so a barrier from the separate reactants probably grows too fast with temperature, by roughly 15 kJ/mol in 100 K, and these rates give no reliable activation energy."}, "known_errors": "These calculations missed their check against measurements, in every method. On 31 measured rates of molecules in water, ωB97M-V's barriers are 13 kJ/mol (17%) off on average, which is over a hundredfold in rate. It orders 49 of 53 clearly different pairs of molecules' rates rightly, but its differences are about as far off as the measured ones are large. Against 19 etch rates of Si, Ge and their compounds, each taken as one site's barrier, it's 27 kJ/mol (30%) off, and orders only 16 of 21 clear pairs rightly, so it doesn't predict selectivities. Its 22 activation energies are 30 kJ/mol (51%) too low on average. No molecule tested an oxidation, fluoride's attack on Si, or any bond of Si or Ge but Si–O, and nothing tested HfO₂, ZrO₂, a low-k film or any III–V compound but AlN. For metals, ωB97M-V's barriers are 15 kJ/mol (29%) too low on average for eight exchanges on dissolved Al and Ga. Against nine etch rates of metals' oxides they are 44 (54%) too low, and order only 8 of 14 clear pairs rightly. In our own tests, three new searches in place of the one, with an earlier and less thorough way of following them up, moved 102 barriers by 4 kJ/mol (6%) on average, 13 of them by over 10, and by at most 26. Converging and vibrating the structures again in a triple-zeta basis on every atom moved 21 smaller cases' barriers by 1.2 kJ/mol (1.4%) on average, and by at most 4. The forces leave out the grid's response. Adding it, on a finer grid, moved 34 structures' free energies by 0.3 kJ/mol on average (0.4% of a typical barrier), and by at most 3.", "separate_reactants": {"about": "The zero of every level is the cluster alone at 1 mol/L, and the etchant together with its waters at 1 mol/L, each in the continuum. The cluster's form has NH₂(Al)(Al) and OH(Al) in place of the named form's NH(Al)(Al) and OH₂(Al), since none was found that is clearly lower by ωB97M-V. Its metal has taken up no more water there, so the other levels include any that it then binds.", "cluster": {"centre": "Al6", "centre's_charge": 1.65, "centre's_neighbours": [{"atoms": "Al6–N5", "group": "NH₂(Al), which leaves", "length_ang": 1.907, "bond_order": 0.46, "charge": -1.07, "hydrogen_bonds_accepted": 0}, {"atoms": "Al6–O7", "group": "OH", "length_ang": 1.76, "bond_order": 0.56, "charge": -0.92, "hydrogen_bonds_accepted": 1, "angle_from_the_leaving_atom": 104}, {"atoms": "Al6–F8", "group": "F", "length_ang": 1.698, "bond_order": 0.57, "charge": -0.66, "hydrogen_bonds_accepted": 0, "angle_from_the_leaving_atom": 111}, {"atoms": "Al6–F9", "group": "F", "length_ang": 1.699, "bond_order": 0.56, "charge": -0.66, "hydrogen_bonds_accepted": 0, "angle_from_the_leaving_atom": 107}], "highest_filled_eV": -11.165, "lowest_empty_eV": 0.431}, "etchant_with_its_waters": {"molecules": "H₃PO₄ + 3 H₂O", "highest_filled_eV": -11.023, "imaginary_modes_counted_as_real_per_cm": ["14i"]}}, "mechanism": "binding first: the metal takes a new group, beside its waters or in place of one, and the bond breaks afterwards", "lowest_path_found": [{"point": "the reactants' complex", "molecules": "Al₂H₁₃NO₆F₂²⁺ + HPO₄²⁻ + H₂O", "free_energy_at_25_C_kJ_per_mol": {"ωB97M-V": -29.6, "PBE0-D3(BJ)": -30.3, "r²SCAN-D4": -44.7, "LC-ωPBE-D3(BJ)": -31.7, "ωB97M-V in C-PCM": -20.4}, "energy_without_thermal_terms_by_ωB97M-V_kJ_per_mol": -126.0, "centre": "Al6", "centre's_charge": 1.57, "centre's_neighbours": [{"atoms": "Al6–N5", "group": "NH₂(Al), which leaves", "length_ang": 1.933, "bond_order": 0.45, "charge": -1.05, "hydrogen_bonds_accepted": 0}, {"atoms": "Al6–O7", "group": "OH₂", "length_ang": 1.845, "bond_order": 0.43, "charge": -0.75, "hydrogen_bonds_accepted": 0, "angle_from_the_leaving_atom": 121}, {"atoms": "Al6–F8", "group": "F", "length_ang": 1.718, "bond_order": 0.55, "charge": -0.66, "hydrogen_bonds_accepted": 0, "angle_from_the_leaving_atom": 118}, {"atoms": "Al6–F9", "group": "F", "length_ang": 1.796, "bond_order": 0.43, "charge": -0.65, "hydrogen_bonds_accepted": 1, "angle_from_the_leaving_atom": 91}, {"atoms": "Al6–O17", "group": "OH₂", "length_ang": 1.957, "bond_order": 0.34, "charge": -0.73, "hydrogen_bonds_accepted": 0, "angle_from_the_leaving_atom": 91}]}, {"point": "saddle 1", "what": "Between the two ends of its descents, Al6–O13 forms.", "unstable_mode_per_cm": "69i", "that_mode_mostly_changes": ["Al6–O13"], "free_energy_at_25_C_kJ_per_mol": {"ωB97M-V": -15.5, "PBE0-D3(BJ)": -5.0, "r²SCAN-D4": -20.1, "LC-ωPBE-D3(BJ)": -12.0, "ωB97M-V in C-PCM": -16.2}, "energy_without_thermal_terms_by_ωB97M-V_kJ_per_mol": -102.1, "centre": "Al6", "centre's_charge": 1.55, "centre's_neighbours": [{"atoms": "Al6–N5", "group": "NH₂(Al), which leaves", "length_ang": 1.89, "bond_order": 0.49, "charge": -1.04, "hydrogen_bonds_accepted": 0}, {"atoms": "Al6–O7", "group": "OH", "length_ang": 1.767, "bond_order": 0.58, "charge": -0.92, "hydrogen_bonds_accepted": 1, "angle_from_the_leaving_atom": 114}, {"atoms": "Al6–F8", "group": "F", "length_ang": 1.703, "bond_order": 0.55, "charge": -0.66, "hydrogen_bonds_accepted": 0, "angle_from_the_leaving_atom": 117}, {"atoms": "Al6–F9", "group": "F", "length_ang": 1.747, "bond_order": 0.49, "charge": -0.64, "hydrogen_bonds_accepted": 1, "angle_from_the_leaving_atom": 101}, {"atoms": "Al6–O13", "group": "O(P)", "length_ang": 2.691, "bond_order": 0.12, "charge": -1.01, "hydrogen_bonds_accepted": 1, "angle_from_the_leaving_atom": 79}]}, {"point": "intermediate 1", "what": "an intermediate with the bond whole, and a new group other than water on the metal", "molecules": "Al₂H₁₂PNO₉F₂ + 2 H₂O", "free_energy_at_25_C_kJ_per_mol": {"ωB97M-V": -52.8, "PBE0-D3(BJ)": -44.8, "r²SCAN-D4": -59.4, "LC-ωPBE-D3(BJ)": -49.6, "ωB97M-V in C-PCM": -57.8}, "energy_without_thermal_terms_by_ωB97M-V_kJ_per_mol": -138.1, "centre": "Al6", "centre's_charge": 1.48, "centre's_neighbours": [{"atoms": "Al6–N5", "group": "NH₂(Al), which leaves", "length_ang": 2.005, "bond_order": 0.4, "charge": -1.04, "hydrogen_bonds_accepted": 0}, {"atoms": "Al6–O7", "group": "OH₂", "length_ang": 1.975, "bond_order": 0.34, "charge": -0.72, "hydrogen_bonds_accepted": 0, "angle_from_the_leaving_atom": 176}, {"atoms": "Al6–F8", "group": "F", "length_ang": 1.795, "bond_order": 0.43, "charge": -0.66, "hydrogen_bonds_accepted": 1, "angle_from_the_leaving_atom": 92}, {"atoms": "Al6–F9", "group": "F", "length_ang": 1.798, "bond_order": 0.42, "charge": -0.65, "hydrogen_bonds_accepted": 1, "angle_from_the_leaving_atom": 91}, {"atoms": "Al6–O12", "group": "O(P)", "length_ang": 1.861, "bond_order": 0.43, "charge": -1.0, "hydrogen_bonds_accepted": 0, "angle_from_the_leaving_atom": 94}, {"atoms": "Al6–O15", "group": "OH₂", "length_ang": 2.013, "bond_order": 0.31, "charge": -0.69, "hydrogen_bonds_accepted": 0, "angle_from_the_leaving_atom": 91}]}, {"point": "held point 1", "what": "No lower saddle was found for this part, in which Al6–N5 breaks. In its place this is the structure relaxed with N5–Al6 held apart, from which DFT falls to the bonded side when it's let go.", "force_left_on_that_bond_eV_per_ang": 0.1, "free_energy_at_25_C_kJ_per_mol": {"ωB97M-V": 3.0, "PBE0-D3(BJ)": 9.0, "r²SCAN-D4": -3.8, "LC-ωPBE-D3(BJ)": 9.4, "ωB97M-V in C-PCM": -10.3}, "energy_without_thermal_terms_by_ωB97M-V_kJ_per_mol": -62.1, "centre": "Al6", "centre's_charge": 1.54, "centre's_neighbours": [{"atoms": "Al6–N5", "group": "NH₂(Al), which leaves", "length_ang": 3.517, "bond_order": 0.05, "charge": -1.1, "hydrogen_bonds_accepted": 0}, {"atoms": "Al6–O7", "group": "OH₂", "length_ang": 1.868, "bond_order": 0.41, "charge": -0.75, "hydrogen_bonds_accepted": 0, "angle_from_the_leaving_atom": 76}, {"atoms": "Al6–F8", "group": "F", "length_ang": 1.731, "bond_order": 0.5, "charge": -0.64, "hydrogen_bonds_accepted": 1, "angle_from_the_leaving_atom": 178}, {"atoms": "Al6–F9", "group": "F", "length_ang": 1.764, "bond_order": 0.47, "charge": -0.64, "hydrogen_bonds_accepted": 1, "angle_from_the_leaving_atom": 77}, {"atoms": "Al6–O13", "group": "O(P)", "length_ang": 1.825, "bond_order": 0.47, "charge": -1.0, "hydrogen_bonds_accepted": 0, "angle_from_the_leaving_atom": 76}, {"atoms": "Al6–O16", "group": "OH₂", "length_ang": 1.924, "bond_order": 0.37, "charge": -0.71, "hydrogen_bonds_accepted": 0, "angle_from_the_leaving_atom": 82}]}, {"point": "the products' complex", "molecules": "AlH₈PO₇F₂ + AlH₆NO₃ + H₂O", "free_energy_at_25_C_kJ_per_mol": {"ωB97M-V": -109.9, "PBE0-D3(BJ)": -101.8, "r²SCAN-D4": -119.9, "LC-ωPBE-D3(BJ)": -106.1, "ωB97M-V in C-PCM": -119.1}, "energy_without_thermal_terms_by_ωB97M-V_kJ_per_mol": -189.4, "centre": "Al6", "centre's_charge": 1.49, "centre's_neighbours": [{"atoms": "Al6–N5", "group": "NH₃(Al), which leaves", "length_ang": 3.908, "bond_order": 0, "charge": -0.83, "hydrogen_bonds_accepted": 0}, {"atoms": "Al6–O1", "group": "OH₂", "length_ang": 1.991, "bond_order": 0.32, "charge": -0.69, "hydrogen_bonds_accepted": 0}, {"atoms": "Al6–O7", "group": "OH₂", "length_ang": 1.94, "bond_order": 0.36, "charge": -0.73, "hydrogen_bonds_accepted": 0}, {"atoms": "Al6–F8", "group": "F", "length_ang": 1.777, "bond_order": 0.44, "charge": -0.67, "hydrogen_bonds_accepted": 1}, {"atoms": "Al6–F9", "group": "F", "length_ang": 1.781, "bond_order": 0.44, "charge": -0.65, "hydrogen_bonds_accepted": 1}, {"atoms": "Al6–O13", "group": "O(P)", "length_ang": 1.847, "bond_order": 0.45, "charge": -1.0, "hydrogen_bonds_accepted": 0}, {"atoms": "Al6–O16", "group": "OH₂", "length_ang": 1.987, "bond_order": 0.33, "charge": -0.72, "hydrogen_bonds_accepted": 0}], "imaginary_modes_counted_as_real_per_cm": ["12i"]}], "barrier": {"at_25_C_kJ_per_mol": {"ωB97M-V": 55.8, "PBE0-D3(BJ)": 53.7, "r²SCAN-D4": 55.6, "LC-ωPBE-D3(BJ)": 58.9, "ωB97M-V in C-PCM": 47.5}, "range_over_the_methods_kJ_per_mol": 11.4, "that_range_as_percent_of_ωB97M-V's_barrier": 20, "by_ωB97M-V_it_runs": "from intermediate 1 to held point 1", "its_parts_by_ωB97M-V_kJ_per_mol": {"energy_in_a_vacuum": 85.4, "the_continuum": -9.4, "zero_point_energy": -14.1, "thermal_enthalpy": 3.6, "minus_T_times_entropy": -9.7}, "the_same_rise_by_the_structures'_B3LYP-D4_kJ_per_mol": 50.0}, "rates": [{"celsius": 25, "barrier_by_ωB97M-V_kJ_per_mol": 55.8, "log10_of_the_rate_per_second_with_1_mol_per_L_of_etchant": {"ωB97M-V": 3.0, "PBE0-D3(BJ)": 3.4, "r²SCAN-D4": 3.0, "LC-ωPBE-D3(BJ)": 2.5, "ωB97M-V in C-PCM": 4.5}}, {"celsius": 80, "barrier_by_ωB97M-V_kJ_per_mol": 54.6, "log10_of_the_rate_per_second_with_1_mol_per_L_of_etchant": {"ωB97M-V": 4.8, "PBE0-D3(BJ)": 5.1, "r²SCAN-D4": 4.8, "LC-ωPBE-D3(BJ)": 4.3, "ωB97M-V in C-PCM": 6.0}}, {"celsius": 160, "barrier_by_ωB97M-V_kJ_per_mol": 53.0, "log10_of_the_rate_per_second_with_1_mol_per_L_of_etchant": {"ωB97M-V": 6.6, "PBE0-D3(BJ)": 6.8, "r²SCAN-D4": 6.6, "LC-ωPBE-D3(BJ)": 6.2, "ωB97M-V in C-PCM": 7.6}}], "net_reaction": {"about": "That bond's reaction with the neutral reagent, between separate molecules in the continuum with no explicit water, each at 1 mol/L but for water, which is pure. The form of [OH][Al]([OH])(<-[OH2])[NH][Al](<-[OH2])([F])[F] that is used has NH₂(Al)(Al) and OH(Al) in place of the named form's NH(Al)(Al) and OH₂(Al), since none was found that is clearly lower by ωB97M-V. The form of [NH2][Al]([OH])([OH])<-[OH2] that is used has NH₃(Al) and OH(Al) in place of the named form's NH₂(Al) and OH₂(Al), since none was found that is clearly lower by ωB97M-V. Against eight measured equilibria, ωB97M-V's net reactions are 28 kJ/mol (109%) too favourable for the four in which HF replaces a borate's OH, and 6 (47%) off on average for the rest.", "smiles": "O=P(O)(O)O + [OH][Al]([OH])(<-[OH2])[NH][Al](<-[OH2])([F])[F] >> O=P(O)(O)[O][Al](<-[OH2])([F])[F] + [NH2][Al]([OH])([OH])<-[OH2]", "free_energy_at_25_C_kJ_per_mol": {"ωB97M-V": -62.8, "PBE0-D3(BJ)": -58.8, "r²SCAN-D4": -62.2, "LC-ωPBE-D3(BJ)": -60.8, "CCSD(T)": -67.6, "ωB97M-V in C-PCM": -61.5}, "energy_without_thermal_terms_by_ωB97M-V_kJ_per_mol": -64.0}, "other_saddles_or_held_points": {"about": "These are the structures' own B3LYP-D4 energies, with no thermal terms, above the reactants' complex. None is on the paths above.", "list": [{"between": ["intermediate 1", "an intermediate with the bond whole, and a new group other than water on the metal"], "is_a_saddle": true, "energy_kJ_per_mol": 26.5, "changing_bonds_ang": ["Al–O 2.47"]}, {"between": ["an intermediate with the bond whole, and a new group other than water on the metal", "an intermediate with the bond whole, and a new group other than water on the metal"], "is_a_saddle": true, "energy_kJ_per_mol": 47.2, "changing_bonds_ang": ["Al–O 2.73"]}, {"between": ["the reactants' complex", "an intermediate with the bond whole, and a new group other than water on the metal"], "is_a_saddle": true, "energy_kJ_per_mol": 48.6, "changing_bonds_ang": ["Al–O 2.90"]}, {"between": ["intermediate 1", "an intermediate with the bond whole, and a new group other than water on the metal"], "is_a_saddle": true, "energy_kJ_per_mol": 57.2, "changing_bonds_ang": ["O–H 1.20", "O–H 1.23"]}]}, "starts_in_the_search": 10196, "doubts": ["Some of these results are doubtful; see the notes after them."], "series": ["MF₂(H₂O)–NHM(OH)₂(H₂O), in which what changes is the element M", "AlF₂(H₂O)–NHAl(OH)₂(H₂O) with each etchant"], "structures_ang": {"the separate cluster": ["O -0.014 -1.773 -0.159", "Al 1.081 -0.529 0.663", "O 1.493 -1.250 2.181", "O 2.445 -0.096 -0.315", "N -0.180 0.907 0.766", "Al -1.293 1.266 -0.740", "O -1.619 -0.323 -1.424", "F -2.704 2.082 -0.268", "F -0.389 2.235 -1.804", "H 0.355 -2.558 -0.596", "H 2.250 -0.906 2.674", "H -0.792 0.728 1.573", "H -2.516 -0.592 -1.665", "H 0.332 1.763 1.015", "H -0.744 -1.342 -0.761", "H 2.294 0.387 -1.139"], "the reactants' complex": ["O 0.126 2.013 -1.363", "Al 0.070 1.824 0.553", "O -0.125 3.550 0.762", "O -1.448 0.790 0.424", "N 1.765 0.916 0.507", "Al 1.805 -1.001 0.747", "O 0.293 -2.032 0.513", "F 3.319 -1.750 1.060", "F 1.354 -0.813 2.475", "O -1.611 -1.471 -3.895", "P -1.106 -1.044 -2.416", "O -2.195 -0.191 -1.774", "O -0.850 -2.372 -1.722", "O 0.197 -0.230 -2.576", "O 0.088 1.443 2.505", "O -1.789 -1.317 2.090", "O 2.093 -1.268 -1.170", "H -1.863 -0.713 -4.449", "H -0.187 3.883 1.666", "H -1.631 0.095 1.106", "H -1.773 0.413 -0.492", "H 2.340 1.315 1.258", "H -0.440 -1.884 1.162", "H -0.150 -2.207 -0.409", "H 2.252 1.167 -0.358", "H -0.540 2.589 -1.769", "H 0.147 1.138 -1.907", "H -0.734 1.529 3.013", "H 0.483 0.553 2.714", "H -1.633 -1.216 3.043", "H -2.618 -1.817 2.011", "H 1.394 -0.861 -1.794", "H 2.967 -1.029 -1.515"], "saddle 1": ["O 1.540 2.181 -1.209", "Al 0.456 0.749 -1.245", "O 1.931 -0.538 -1.376", "O -1.532 3.573 0.519", "N 0.361 0.650 0.732", "Al -1.106 0.205 1.838", "O -0.685 -0.823 3.213", "F -2.576 -0.168 1.063", "F -1.478 1.761 2.539", "O 0.401 -4.501 1.115", "P 0.671 -2.917 1.033", "O 1.836 -2.662 0.114", "O -0.605 -2.175 0.688", "O 1.022 -2.606 2.541", "O -1.170 1.820 -1.400", "O -0.707 -0.797 -1.432", "O 0.414 0.699 -3.269", "H 1.759 2.577 -2.061", "H 2.807 -0.143 -1.242", "H -2.382 4.039 0.476", "H -1.582 3.012 1.325", "H 1.159 0.076 1.023", "H -0.585 -0.389 4.072", "H 0.376 -1.906 2.924", "H 0.637 1.596 1.018", "H 0.382 -4.936 0.246", "H 1.894 -1.377 -0.804", "H -1.990 1.305 -1.459", "H -1.327 2.527 -0.697", "H -0.697 -1.434 -0.632", "H -0.608 -1.329 -2.235", "H 0.149 1.522 -3.713", "H 1.234 0.409 -3.704"], "intermediate 1": ["O -1.003 -0.439 2.276", "Al 0.708 -1.121 2.125", "O 1.004 -2.313 3.354", "O 1.740 0.281 2.374", "N 0.743 -1.778 0.361", "Al -0.427 -0.948 -1.040", "O -1.606 -0.267 -2.471", "F 0.934 -0.842 -2.206", "F -1.891 -1.185 -0.023", "O 0.438 3.095 -1.290", "P 0.873 1.886 -0.528", "O -0.173 0.783 -0.405", "O 2.176 1.214 -1.169", "O 1.321 2.322 0.921", "O -0.831 -2.760 -1.816", "O -1.189 2.207 -3.290", "O -1.150 2.145 2.548", "H -1.085 0.564 2.422", "H 0.621 -3.194 3.257", "H 2.664 0.141 2.623", "H 1.921 0.399 -1.678", "H 1.706 -1.722 0.015", "H -2.553 -0.320 -2.265", "H -1.439 0.673 -2.793", "H 0.545 -2.784 0.383", "H 1.555 1.518 1.527", "H -1.539 -0.666 1.464", "H -0.099 -3.240 -2.239", "H -1.287 -3.401 -1.247", "H -0.587 2.608 -2.612", "H -0.352 2.461 2.081", "H -0.693 2.235 -4.122", "H -1.046 2.449 3.463"], "held point 1": ["O -0.506 -3.242 -1.141", "Al -1.890 -2.073 -0.702", "O 4.114 1.790 -0.290", "O -3.336 -2.919 -1.212", "N -1.539 -1.627 1.007", "Al 0.533 1.189 0.620", "O -0.794 1.440 -0.670", "F 1.580 2.545 0.379", "F 1.213 0.401 2.045", "O 3.633 -0.651 -1.072", "P 2.271 -1.193 -0.497", "O 1.888 -2.410 -1.278", "O 1.247 -0.059 -0.504", "O 2.525 -1.587 1.024", "O -1.757 -0.627 -1.715", "O -0.730 1.956 1.852", "O -2.551 3.259 0.437", "H 0.471 -2.921 -1.202", "H 4.656 1.831 0.514", "H -0.453 2.227 2.741", "H -3.614 -3.692 -0.703", "H -2.067 -0.923 1.517", "H 2.119 -0.916 1.633", "H -1.526 2.070 -0.488", "H 3.870 0.285 -0.754", "H -0.653 -3.917 -1.822", "H -1.195 0.607 -1.151", "H -2.207 -0.569 -2.567", "H 3.229 2.128 -0.022", "H -1.451 2.560 1.528", "H -1.106 -2.264 1.672", "H -2.477 4.208 0.247", "H -3.497 3.090 0.572"], "the products' complex": ["O -2.070 1.983 2.193", "Al 0.955 -2.867 0.214", "O 1.257 -4.554 0.527", "O 1.272 -1.809 1.583", "N -0.916 -2.575 -0.195", "Al -0.931 1.216 0.752", "O 0.313 0.518 2.067", "F -1.971 -0.218 0.900", "F -0.120 2.801 0.772", "O 0.502 -0.730 -2.755", "P 0.316 0.675 -2.086", "O 1.712 1.389 -2.330", "O 0.135 0.501 -0.576", "O -0.820 1.416 -2.735", "O 1.727 -2.406 -1.303", "O -2.209 1.960 -0.575", "O 1.878 3.513 -0.801", "H -1.722 2.725 2.713", "H 1.018 -4.914 1.392", "H -1.829 1.831 -1.498", "H 1.944 -2.071 2.228", "H -1.288 -1.687 0.194", "H 0.019 0.526 2.991", "H -1.086 -2.545 -1.206", "H -2.506 1.377 2.815", "H 1.818 2.238 -1.790", "H 0.694 -0.414 1.885", "H 2.689 -2.312 -1.336", "H 1.043 -1.409 -2.192", "H -3.074 1.521 -0.574", "H -1.509 -3.327 0.172", "H 1.125 3.316 -0.189", "H 1.632 4.332 -1.257"]}, "notes_on_the_results": {"doubts": ["The highest point of the climb is held point 1, and no saddle, so the barrier is only a rough one."]}, "run_times": ["search by a learned potential (OrbMol-v2) plus a model of solvation (33 atoms): 932 s on 32 vCPUs (AMD EPYC).", "convergence of saddles, with the descents to their ends, by B3LYP-D4 in C-PCM water, in PySCF, 7 runs (33 atoms): 553 to 1,643 s each on 16 vCPUs (AMD EPYC, Intel Xeon).", "relaxation of the lowest candidates by B3LYP-D4 in C-PCM water, in PySCF, 7 runs (33 atoms): 160 to 1,012 s each on 16 vCPUs (AMD EPYC, Intel Xeon).", "search by a learned potential (OrbMol-v2) plus a model of solvation, 12 runs (11 to 33 atoms): 48 to 2,297 s each on 16 vCPUs (AMD EPYC, Intel Xeon).", "vibrations by B3LYP-D4 in C-PCM water, in PySCF, 8 runs (33 atoms): 1,344 to 1,803 s each on 32 vCPUs (AMD EPYC, Intel Xeon).", "def2-TZVPD single points in PySCF, in four functionals in SMD water, and in ωB97M-V also in C-PCM and a vacuum, 10 runs (33 atoms): 1,021 to 1,592 s each on 8 vCPUs (AMD EPYC, Intel Xeon).", "relaxation of the lowest candidates by B3LYP-D4 in C-PCM water, in PySCF (16 atoms): 170 s on 8 vCPUs (AMD EPYC).", "vibrations by B3LYP-D4 in C-PCM water, in PySCF, 4 runs (13 to 17 atoms): 131 to 253 s each on 16 vCPUs (AMD EPYC, Intel Xeon).", "relaxation of the lowest candidates by B3LYP-D4 in C-PCM water, in PySCF, 5 runs (8 to 17 atoms): 66 to 292 s each on 4 vCPUs (AMD EPYC, Intel Xeon).", "def2-TZVPD single points in PySCF, in four functionals in SMD water, and in ωB97M-V also in C-PCM and a vacuum, 6 runs (8 to 17 atoms): 117 to 530 s each on 4 vCPUs (AMD EPYC, Intel Xeon).", "search by a learned potential (OrbMol-v2) plus a model of solvation (8 atoms): 161 s on 4 vCPUs (AMD EPYC).", "vibrations by B3LYP-D4 in C-PCM water, in PySCF, 2 runs (8 to 11 atoms): 79 to 144 s each on 4 vCPUs (AMD EPYC, Intel Xeon)."]}